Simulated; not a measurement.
{"formula": "Zr3AlC2", "space_group": "P6_3/mmc", "property": "Seebeck coefficient against doping and temperature", "of": {"carriers": "electrons"}, "method": {"name": "Boltzmann equation at a constant relaxation time, on r²SCAN's bands with spin–orbit coupling", "program": "The DFT code and BoltzTraP2 26.3.1", "known_error": "In our tests on six undoped semimetals at 300 K, it had the wrong sign in four, and missed the measured coefficients by 9 to 177 μV/K. In later tests with the DFT code on ScAs and WSi₂, whose bands overlap by over 1 eV, it had the right signs, and missed their small coefficients by up to 7 μV/K. Our only test on a doped crystal whose bands overlap by over 0.1 eV in r²SCAN was Cu₃SbSe₄, which is really a semiconductor, and there it missed measured coefficients by up to 340 μV/K. Our checks add no k-points between the lines that a note describes, so a value can occasionally be off by several times what they show, above all where many bands cross near an edge, as in a supercell."}, "notes": ["Each mass is that of one parabolic band with as many electrons and the same conductivity or Seebeck coefficient. Those are of the electrons alone, and count the undoped crystal's own among them. The Seebeck mass is null where no such band was found.", "The values without an axis are for grains of all orientations side by side.", "While one sign of carrier conducts, the coefficient depends on how the relaxation time changes with energy, and not on its length. The second set of values has scattering in proportion to the density of states, which in doped crystals missed measurements by more, nearly always falling short, and sometimes had the wrong sign. Among undoped semimetals it had the measured sign in CoSi, NbP, NbAs, TaAs and ScAs, but on r²SCAN's bands not in Fe₂VAl.", "Doping only moves the Fermi level in the static crystal's bands, which is crude at 10²¹ per cm³. Phonon drag and polarons are left out, and whether the crystal can be so doped or so heated isn't calculated."], "caution": "Some of these results are doubtful; see the notes after them.", "values": {"net_doping_per_cm3": [1e+18, 1e+19, 1e+20, 1e+21], "seebeck_coefficient_microvolt_per_K": {"300 K": [7, 7, 7, 7], "600 K": [13, 13, 12, 10], "900 K": [14, 14, 14, 11]}, "seebeck_coefficient_with_scattering_by_density_of_states_microvolt_per_K": {"300 K": [10, 10, 10, 2], "600 K": [8, 8, 8, 3], "900 K": [5, 5, 5, 3]}, "seebeck_coefficient_by_axis_microvolt_per_K": {"a": {"300 K": [8, 8, 8, 9], "600 K": [14, 14, 14, 13], "900 K": [17, 17, 17, 15]}, "c": {"300 K": [-3, -3, -5, -16], "600 K": [-6, -6, -8, -25], "900 K": [-12, -13, -14, -29]}}, "conductivity_over_relaxation_time_1e18_per_ohm_m_s": {"300 K": [240, 240, 240, 230], "600 K": [240, 240, 240, 230], "900 K": [250, 240, 240, 240]}, "conductivity_over_relaxation_time_by_axis_1e18_per_ohm_m_s": {"a": {"300 K": [330, 330, 330, 310], "600 K": [330, 330, 330, 310], "900 K": [330, 330, 330, 320]}, "c": {"300 K": [55, 55, 56, 61], "600 K": [61, 61, 61, 66], "900 K": [67, 67, 67, 71]}}, "undoped_seebeck_coefficient_microvolt_per_K": {"300 K": 7, "600 K": 13, "900 K": 14}, "undoped_seebeck_coefficient_with_scattering_by_density_of_states_microvolt_per_K": {"300 K": 10, "600 K": 8, "900 K": 5}, "undoped_seebeck_coefficient_by_axis_microvolt_per_K": {"a": {"300 K": 8, "600 K": 14, "900 K": 17}, "c": {"300 K": -3, "600 K": -6, "900 K": -12}}, "undoped_conductivity_over_relaxation_time_1e18_per_ohm_m_s": {"300 K": 240, "600 K": 240, "900 K": 250}, "undoped_conductivity_over_relaxation_time_by_axis_1e18_per_ohm_m_s": {"a": {"300 K": 330, "600 K": 330, "900 K": 330}, "c": {"300 K": 55, "600 K": 61, "900 K": 67}}, "undoped_carriers_of_each_sign_per_cm3": {"300 K": 6.3e+21, "600 K": 6.3e+21, "900 K": 6.3e+21}, "fermi_level_above_the_conduction_band_bottom_eV": {"300 K": [0.91, 0.91, 0.92, 0.97], "600 K": [0.91, 0.91, 0.92, 0.97], "900 K": [0.91, 0.91, 0.92, 0.98]}, "conductivity_mass_in_electron_masses": {"300 K": [1.8, 1.8, 1.8, 1.9], "600 K": [1.8, 1.8, 1.8, 1.8], "900 K": [1.7, 1.7, 1.7, 1.8]}, "seebeck_mass_in_electron_masses": {"300 K": [null, null, null, null], "600 K": [null, null, null, 0.5], "900 K": [null, null, null, 0.47]}, "overlap_of_these_bands_eV": 2.09}, "structure": {"cell": {"a": 3.335, "c": 19.938}, "sites": [["Zr", "2a", 0, 0, 0], ["Zr", "4f", "1/3", "2/3", 0.1304], ["Al", "2b", 0, 0, 0.25], ["C", "4f", "1/3", "2/3", 0.5709]], "relaxed_in": "r²SCAN", "starting_structure": "a calculated one from the Open Quantum Materials Database"}, "ground_state": {"method": "r²SCAN", "program": "dft", "energy_above_hull_meV_per_atom": 18, "magnetic_order": "none"}, "notes_on_the_results": {"notes": ["The undoped crystal's own electrons and holes change the coefficient by 10 μV/K or more up to 10²¹ per cm³ at 300 K, up to 10²¹ at 600 K and up to 10²¹ at 900 K, and the second set's often at heavier doping and lower temperature too. Those values, of which some even have their sign reversed, hang on the overlap, and on giving electrons and holes the same relaxation time. r²SCAN can close a real gap. HSE06 gives these bands no gap.", "The bands have an overlap of 2.09 eV, against an overlap of 2.09 eV without spin–orbit coupling. A narrow gap or an overlap can change much with the method, and these results with it.", "The sums count the calculated bands' states within 1.2 eV of the band edges, with BoltzTraP2's limit on the Fermi function's argument (fd._FD_XMAX) set to 60. For the second set, our script finds the mean squared velocity at each energy in bins of 0.005 meV, on up to eight randomly shifted k-meshes.", "BoltzTraP2 interpolated the bands from 2,052 k-points that symmetry leaves distinct, and misses further points in and around the overlap by about 3 meV. The crystal's lattice planes lie up to 19.9 Å apart, so each k-point near a band edge was put on a line of 16 across the zone, at right angles to those planes. As a check, the sums were repeated with lines of half as many, and with a Fourier series that is smoother from one line to the next, and on a coarser mesh of the interpolated bands, each time with other random shifts. That changes the given tables of Seebeck coefficients and conductivities by 2% or less, with a coefficient's size taken as at least 86 μV/K and at most 500.", "If the real crystal has a gap, even HSE06 may leave it too narrow or closed, since the structure was relaxed without one, which can move the bonds that set it.", "The undoped values hang on the overlap, and the coefficient above all on the assumption that electrons and holes have the same relaxation time.", "No doping that was calculated gives the coefficient the carriers' own sign, so they have no power factor."]}, "run_times": {"this_property": ["r²SCAN+SOC single point with band energies, 10 runs (12 atoms, 432 k-points): from 15 s (bands at 32 k-points) to 3.9 min (bands at 232 k-points) on 16 vCPUs, summing to 16 min.", "BoltzTraP2, band interpolation and Boltzmann transport, 4 runs (12 atoms, 18 bands): from 1.8 min (1,656 irreducible k-points) to 3.2 min (2,052 irreducible k-points) on 4 vCPUs (AMD EPYC), summing to 9.0 min.", "Together these used 4.9 vCPU-hours."]}}